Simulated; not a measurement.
{"formula": "FeAl", "space_group": "P4/mmm", "property": "surface energy and work function", "of": {"face": "(0 0 1)", "terminations": ["Fe, with Al at 1.36 Å beneath it as cut", "Al, with Fe at 1.36 Å beneath it as cut"]}, "method": {"name": "r²SCAN on a slab", "program": "dft", "known_error": "In our r²SCAN tests on four faces of Fe and Ni, work functions were 0.25 to 1.0 eV too low, and Fe's mean surface energy matched measurement; other magnets' are untested."}, "notes": ["The slab was started in the crystal's magnetic order, and no other was tried at the face.", "The surface stress is rough: in our test on one face of a metal, it went from 0.8 to 1.9 N/m with the mesh and the thickness.", "The moments are sizes, for each element's outermost atoms, however deep those lie. Each is within a sphere whose radius is about 0.4 of its atom's shortest bond, so a change in that bond at the face changes the value by that alone.", "The cut breaks 42.9 Fe–Al (2.55 Å), 10.7 Al–Al (2.71 Å) and 10.7 Fe–Fe (2.71 Å) bonds per nm², for the two new faces together.", "The slab's two sides differ, so its energy and stress are their means, and any pair of numbers is in the order of the terminations.", "The slab is bare and stoichiometric. A learned potential (PET-OMat) chose its cut and starting positions, from which r²SCAN relaxed it, with its middle held. A reconstruction may have been missed, and no other thickness was tried.", "The remaining notes are on the crystal's structure and ground state.", "A real form can lie above another if it is made at high pressure or temperature. DFT can also misrank two forms, as r²SCAN puts rutile above anatase, and hcp Co above bcc.", "r²SCAN puts the magnetic metals Cr, Fe and Co too low in energy beside many of their compounds, so one that has been made can seem unstable, most of all where that element is among its competing phases.", "r²SCAN can give a metal moments that are too large, or that the real one lacks, and can choose the wrong order."], "caution": "Some of these results are doubtful; see the notes after them.", "values": {"mean_surface_energy_J_per_m2": 2.2, "work_function_eV": [3.74, 3.44], "mean_tensile_surface_stress_averaged_over_directions_N_per_m": 1.8, "outer_atoms_move_out_from_slab_middle_A": [{"Fe": -0.05}, {"Al": -0.04}], "moment_within_spheres_of_topmost_atoms_μB": [{"Fe": 2.94}, {"Fe": 2.17}], "their_moment_within_spheres_in_the_crystal_μB": [{"Fe": 2.27}, {"Fe": 2.27}]}, "structure": {"cell": {"a": 3.052, "c": 2.711}, "sites": [["Fe", "1a", 0, 0, 0], ["Al", "1d", 0.5, 0.5, 0.5]], "relaxed_in": "r²SCAN", "starting_structure": "a measured one from the Crystallography Open Database", "slab": {"atoms": 16, "thickness_A": 10.8, "surface_cell": {"a": 4.32, "b": 4.32, "gamma": 90.0}}}, "ground_state": {"method": "r²SCAN", "program": "dft", "energy_above_hull_meV_per_atom": 45, "magnetic_order": "antiferromagnetic"}, "notes_on_the_results": {"notes": ["The final run leaves forces of up to 0.47 eV/Å, so the slab isn't fully relaxed.", "The final run lies 0.07 J/m² below the end of the relaxation, so it may be in another state of its spins or orbitals, in which the atoms weren't relaxed.", "The remaining notes are on the crystal's structure and ground state.", "The crystal's relaxation began in space group Pm-3m with 2 atoms in the primitive cell, and didn't keep that symmetry.", "Another structure of this formula, one built by analogy with a form of FeGa, in space group R-3m, lies 34 meV per atom below the crystal."]}, "run_times": {"this_property": ["The learned potential PET-OMat, first guess at the structure, which DFT may not use (4 atoms): 9 s on 4 vCPUs (AMD EPYC).", "The learned potential PET-OMat, screening and relaxations of candidate slabs, 3 runs (at most 96 atoms): from 25 s (1 face) to 2.7 min (12 faces) on 16 vCPUs (AMD EPYC), summing to 3.6 min.", "r²SCAN relaxation in a fixed cell, 4 runs (spin-polarised, cell with vacuum): from 2.0 min (16 atoms, 81 k-points, 5 steps) to 12 min (32 atoms, 42 k-points, 4 steps) on 16 vCPUs, summing to 22 min.", "r²SCAN single point, 5 runs (spin-polarised): from 61 s (8 atoms, 2,200 k-points) to 6.3 min (32 atoms, 100 k-points, cell with vacuum) on 16 vCPUs, summing to 13 min.", "r²SCAN single point, 3 runs (4 atoms, spin-polarised): from 33 s (4,056 k-points) to 1.9 min (3,960 k-points) on 4 vCPUs, summing to 3.7 min.", "Together these used 11 vCPU-hours.", "These runs were for 4 cuts of its faces together."]}}